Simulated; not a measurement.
{"formula": "MgSO4·H2O", "space_group": "C2/c", "property": "lattice thermal conductivity", "of": {"temperature_K": 600}, "method": {"name": "the phonons' Boltzmann equation with three-phonon, four-phonon and isotope scattering, and wave-like tunnelling between branches, on forces from r²SCAN", "program": "The DFT code, phono3py 4.13 and FourPhonon 1.3, with our own scripts for the force constants", "known_error": "In our tests near 300 K, some in PBEsol, crystals that were too anharmonic for this method or had imaginary modes came out at 0.3 to 4 times the measured value."}, "notes": ["An element's sites are numbered in the order in which the structure lists them.", "Wavevectors q are in the reciprocal axes of the conventional cell.", "The remaining notes are on the crystal's structure and ground state.", "The gap in r²SCAN is typically 20 to 30% too narrow, by our tests."], "caution": "Some of these results are doubtful; see the notes after them.", "values": {"conductivity_W_per_m_K": null}, "structure": {"cell": {"a": 6.783, "b": 7.775, "c": 7.507, "beta": 116.09}, "sites": [["Mg", "4c", 0.25, 0.25, 0], ["H", "8f", 0.0875, 0.0439, 0.7057], ["S", "4e", 0, 0.4113, 0.25], ["O", "4e", 0, 0.8812, 0.25], ["O", "8f", 0.0259, 0.3037, 0.1013], ["O", "8f", 0.1972, 0.477, 0.8466]], "relaxed_in": "r²SCAN", "starting_structure": "a measured one from the Crystallography Open Database"}, "ground_state": {"method": "r²SCAN", "program": "dft", "energy_above_hull_meV_per_atom": 0, "magnetic_order": "none"}, "notes_on_the_results": {"notes": ["The conductivity isn't settled, since the calculation gives its phonons a mean width of 12.6% of their frequencies, which is too wide for the method, whose limit is 8%. That width may be the method's error, since the crystal has stiff bonds, with phonons up to 3375 cm⁻¹, and where such bonds swing, as in a molecular ion, this method can overstate four-phonon scattering. Without four-phonon scattering, whose calculated rates are unsure once they are so high, the mean width would be 3.0%. The fitted force constants give no imaginary phonon.", "The solution itself came to 1.93 W/(m K), as a mean over directions. That and the figures below may be far off, and count as no values. In our tests, crystals that were too anharmonic mostly came out at 0.4 to 0.9 times their measured conductivities, but CuI at 4 times. The force constants were fitted to the forces in 78 randomly displaced supercells, with Born charges found by perturbation theory with r²SCAN.", "By direction, the solution came to 2.41 W/(m K) along a, 1.90 along b and 2.02 along c, and its principal values are 1.29, 1.90 and 2.60. The lowest lies 22° from the normal to a and b.", "The heat capacity is 3.22 MJ/(m³ K). In displacements as large as classical thermal motion's, the cubic forces are 21% of the harmonic ones. The strongest bonds set that figure, which says little of a loosely held atom. Over all the modes, most of which carry little heat, the phonons' widths are on average 12.6% of their frequencies, and would be 3.0% without four-phonon scattering. Four-phonon collisions make 53% of the scattering of those that carry the heat.", "Half of the heat is carried by phonons below 87 cm⁻¹, and nine tenths below 345, in a spectrum that reaches 3375 and whose widest gap runs from 1614 to 3298. Half is carried by free paths of over 3.1 nm, in modes that hold 1.6% of the heat capacity. Half is carried by phonons that are faster than 3.1 km/s, and half by those that live longer than 1.0 ps. These medians follow whichever modes still carry the heat, so more scattering can raise them. Those figures are of the mean over directions. In the worst one, half of the heat is carried by modes that hold 0.70% of the heat capacity, and the carriers' velocities have a median component that way of 1.9 km/s, and their lifetimes a median of 1.3 ps. In the best, those are 1.5%, 2.2 km/s and 0.75 ps.", "By frequency, in steps of 100 cm⁻¹ from zero, the shares of the heat are 57, 25, 6, 5, 1, 1 and 3%, with 3% above 700. By branch, counted from the lowest at each wavevector, the first 6 carry 23, 26, 10, 6, 3 and 2%, and the other 48 together 30%.", "These are the 8 modes with the largest shares of the heat on this mesh of 350 wavevectors, each with its number of equivalent wavevectors, its frequency, speed and lifetime, and their joint share: branch 3 at q = (0, 0, 1/5), ×2, 56 cm⁻¹, 5.6 km/s, 3.2 ps, 2.5%; branch 2 at q = (1/7, 0, −1/5), ×2, 36 cm⁻¹, 3.7 km/s, 6.8 ps, 2.4%; branch 1 at q = (0, 1/5, 0), ×2, 28 cm⁻¹, 3.8 km/s, 5.5 ps, 2.0%; branch 2 at q = (0, 1/5, 0), ×2, 33 cm⁻¹, 3.7 km/s, 5.7 ps, 2.0%; branch 1 at q = (1/7, 1/5, 0), ×4, 34 cm⁻¹, 3.1 km/s, 4.9 ps, 1.9%; branch 2 at q = (0, 1/5, 1/5), ×4, 52 cm⁻¹, 4.2 km/s, 2.6 ps, 1.9%; branch 2 at q = (0, 0, 1/5), ×2, 40 cm⁻¹, 3.7 km/s, 5.0 ps, 1.7%; branch 1 at q = (1/7, 0, 0), ×2, 29 cm⁻¹, 3.7 km/s, 4.9 ps, 1.4%. The modes nearest Γ also stand for the longer waves that the mesh misses, so their shares, and those of the lowest frequencies, depend on the mesh. The four-phonon rates are sampled at random, so the lifetime and share of a mode that is scattered mostly that way can be far off.", "It would be 93% higher without four-phonon scattering, the same with one isotope of each element, and the same by relaxation times, which treat every collision as resisting the flow. Tunnelling between modes gives 48% of it, or 0.93 W/(m K), which is left out of the shares of the heat above. Our own correction for the longest sound waves, which phono3py's mesh samples poorly, gives 6% of the conductivity. In grains of 100 nm, whose walls scatter every phonon, it is 1.87 W/(m K), or 97% as much. That includes 0.93 W/(m K) of tunnelling, which was calculated again with the walls' scattering added to the modes' widths. Of the heat in those grains, tunnelling aside, half is carried below 91 cm⁻¹ and nine tenths below 356, and the lowest three branches carry 57%. With tunnelling, the conductivity within such a grain is 2.36 W/(m K) along a, 1.83 along b and 1.95 along c. Tunnelling isn't calculated again for the mean values without four-phonon scattering and with one isotope of each element, but is held at 0.93 W/(m K).", "By the fitted force constants, the lowest optical mode at Γ is 65 cm⁻¹, with 88% of its kinetic energy on O (62% on O2 and 21% on O3) and 11% on S; and the lowest mode of the waves that double the cell, at q = (0, 0, 1/2), is 60 cm⁻¹, with 68% of its kinetic energy on O (42% on O2 and 22% on O3) and 22% on S. A mode can be low because its atoms are heavy, so these shares needn't show which atom is held most loosely.", "At 600 K its phonons are strongly damped. Heat then also shifts their frequencies, which is left out, and can change the value by a third or more. The widths and the four-phonon share may be too high, and the conductivity too low, since the crystal has stiff bonds, with phonons up to 3375 cm⁻¹, and where such bonds swing, as in a molecular ion, this method can overstate four-phonon scattering. Hydrogen's zero-point motion is large, and its effect on the force constants is left out. In our test, r²SCAN gave LiH 1.5 times its measured conductivity, and NaH 3 times a pressed pellet's.", "A separate calculation of its harmonic spectrum, by frozen waves, found no imaginary mode at its own wavevectors."]}, "run_times": {"this_property": ["Drawing of randomly displaced supercells: 2 s on 4 vCPUs (AMD EPYC).", "r²SCAN single point, 66 runs: from 7 s (72 atoms, 6 k-points) to 19 s (90 atoms, 12 k-points) on 16 vCPUs, summing to 11 min.", "r²SCAN single point, 16 runs: from 11 s (54 atoms, 4 k-points) to 18 s (54 atoms, 9 k-points) on 4 vCPUs (AMD EPYC), summing to 4.1 min.", "r²SCAN DFPT permittivity and Born charges with their ground state (18 atoms, 63 k-points, further k-points of its own for the field's response): 8 s on 16 vCPUs (AMD EPYC).", "phono3py and FourPhonon, phonon Boltzmann transport with three-phonon scattering and randomly sampled four-phonon processes, after a fit of force constants to given forces (18 atoms, 350 three-phonon q-points): 4.0 min on 16 vCPUs (AMD EPYC).", "Together these used 4.4 vCPU-hours."]}}